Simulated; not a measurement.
{"property": "core-level binding energies and their shifts (XPS)", "surface": "hydroxylated monoclinic HfO₂(-111), with 2.3 terminal OH and 2.3 bridging OH per nm²", "species": "SF4 (sulfur tetrafluoride), adsorbed whole. 1 of its F is bonded to 1 Hf of the surface; its S is bonded to 1 O of the surface.", "structure_from": "r²SCAN+rVV10 in our DFT code relaxed it, after a search with a learned potential. It's the lowest structure found in which the adsorbate stays whole, but the search also met a lower product of a reaction. In that functional it lies at -1.27 eV from the clean slab and the free adsorbate.", "series": ["Core levels after adsorption of fluorinating gases on hydroxylated monoclinic HfO₂(-111), with 2.3 terminal OH and 2.3 bridging OH per nm², changing the gas", "Core levels after adsorption of compounds of S on hydroxylated monoclinic HfO₂(-111), with 2.3 terminal OH and 2.3 bridging OH per nm², changing the ligands", "Core levels after adsorption of the compounds MF4 on hydroxylated monoclinic HfO₂(-111), with 2.3 terminal OH and 2.3 bridging OH per nm², changing the central atom M", "Core levels after adsorption of SF4 on hydroxylated crystalline oxides, changing the oxide", "Core levels after adsorption of SF4 on the metals, nitrides and oxides that meet in selective deposition, changing the surface", "Core levels after adsorption of SF4 on monoclinic HfO₂(-111), changing how the surface is ended"], "slab": "The slab was cut from the bulk crystal, with 3 trilayers, of which the lowest is held. Water was split on it, at places that were sought with the learned potential PET-MAD and ranked in r²SCAN+rVV10. Its back has the same ending, which is held too. Here its cell has 12 H, 78 O, 36 Hf, S and 4 F in all, on 1.31 nm², which makes 0.76 of the added species per nm². A terminal OH can lean over to bridge two Hf at almost no change of energy, so an adsorbate can move it. On the like face of ZrO₂ every OH is bridging.", "definition": "A binding energy is the energy that takes one electron out of that atom's core shell, with the other electrons relaxed and the nuclei held, as in the main line of an X-ray photoelectron spectrum (XPS). It counts from the clean face's vacuum level, with the substrate's own lines held where they are on the clean face, as spectra are aligned in practice. A measured spectrum counts from the sample's Fermi level, and so lies several eV lower, so it's the distances between the lines here, the substrate's included, that compare with one. A shift is this line less the other, so that a positive one is a higher binding energy. Its initial-state part is the change in the depth of the shell's Kohn–Sham level without a hole, and its final-state part is the rest, which is negative where the hole is better screened. Satellites, multiplets and vibrations are left out.", "method": "Plane-wave PAW DFT in VASP 6.6.1, in r²SCAN, HSE06 and PBEsol, all on that one structure, with a cutoff of 450 eV, real-space projectors, Gaussian smearing of 0.05 eV, the Γ point, and the Coulomb kernel cut off across the vacuum. The PAW files are H, O, Hf_sv_GW, S_GW and F. Each energy is the difference of two self-consistent total energies, with and without the hole (ΔSCF). The hole is spherical and has no spin, and the rest of the core is frozen. The runs have no spin. The electron leaves the slab. Our own classical correction turns the thin slab, with a hole in every cell, into a thick solid with one hole. It treats the hole as a charge in a layered dielectric (after Komsa and Pasquarello, Phys. Rev. Lett. 110, 095505, 2013), whose permittivity is the slab's own answer to a field in r²SCAN. With a hole the bands' fillings are held, with few or no empty bands, so VASP's warnings of too few bands and of their order are expected. The energy is minimised until a step gains under 3 meV, or for at most 16 steps (twice, if those still gain over 30), in PBEsol from the ground state's orbitals, and then in each other functional from the last one's. That aims at the state which grows out of the ground state, though where the hole pulls an empty level down, electrons can drift into it. Charges are Bader's, from critic2, and count the hole's own. They're only a rough guide to a shift, since a hole makes its atom's basin swell, and the border between two atoms of one element moves easily. So a species' gain of Bader electrons overstates what the hole draws from the slab, most of all where its atom is bonded to the surface. A bond here is a distance within about 0.4 Å of the sum of two covalent radii.", "scale": "The calculation gives only differences, so each functional is made to match one measured line of each element, which no shift depends on: S 2p3/2 at 170.2 eV in H2S gas (as given by Jolly, 1980); F 1s at 694.31 eV in HF gas (as given by Beach, 1985); Hf 4f7/2 at 14.2 eV from the Fermi level in hafnium (as given by the X-Ray Data Booklet), with HSE06 made to match r²SCAN on HfCl4 gas instead; O 1s at 539.9 eV in H2O gas (as given by Ozaki et al., 2016). ", "known_errors": "Our lab check was on OH, water and small molecules on oxides, half of them on TiO₂. r²SCAN missed 14 measured shifts between two lines of one element in one sample by 0.30 eV on average, or 11% of their mean size (HSE06 by 0.31 eV and PBEsol by 0.29 eV), and by 1.1 at most, and had the right sign in 14 of the 14 of 0.2 eV or more. It missed 4 distances between lines of unlike elements by 0.34 eV on average, or 0.16% (HSE06 by 0.26 eV and PBEsol by 0.53 eV), and by 0.5 at most. That met our own marks. It had no case like this one, with such a species on this sort of substrate, so these values' errors may be larger. A transition metal's own line in a compound is less sure: r²SCAN missed 6 measured shifts of Ti, Cr, Fe and Co between gases by 0.45 eV on average, or 18% (HSE06 by 0.30 eV). The scale of Hf is set in a metallic crystal, and carries over to other materials less well. On such scales r²SCAN's binding energies of gases were off from measurements by -0.1 to +0.1 eV for Sn, -1.2 to -0.3 eV for Ti, -1.1 to -0.3 eV for Cr, +0.3 to +0.4 eV for Fe and +0.2 to +0.9 eV for Co (at most 0.3%), and no other element was tested. A distance between such a line and another element's has that error too, and shifts between like compounds should be surer. On the molecules by which we chose the PAW files, r²SCAN's shifts differed on average from those of all-electron PySCF, whose whole core relaxes, by 0.29 eV for S (6%; 6 molecules; 0.05 eV in the final-state part alone), 0.03 eV for F (3%; 8 molecules; 0.01 eV in the final-state part alone), 0.04 eV for Hf (2%; 3 molecules; 0.25 eV in the final-state part alone) and 0.03 eV for O (2%; 8 molecules; 0.05 eV in the final-state part alone). In tests on a few insulators and semiconductors, a line moved by 0.03 eV on average and 0.16 at most with the holes twice as far apart, at the same coverage (21 holes, in PBEsol); by 0.03 eV on average and 0.10 at most with a thicker slab (9 holes, in PBEsol); by 0.01 eV on average and 0.08 at most with a finer k-mesh (15 holes, in PBEsol); by 0.03 eV on average and 0.13 at most with a cutoff of 600 eV and exact projectors (9 holes, in r²SCAN). Between our thin slabs of one compound, the distance of the substrate's own lines from each other varies by up to about 0.4 eV (0.7 in SrTiO₃). No shift of a surface species from a free molecule was checked against measurements, and such a one also has the error of the face's vacuum level. The lines are for this coverage, and include the field of the species in the other cells. In three PBEsol tests outside metals, a quarter of the coverage moved a line by 0.14 to 0.37 eV, or 14 to 27% of the species' change to the vacuum level. A line also depends on its structure: bonds 0.02 Å shorter moved one molecule's Hf 4f by 0.22 eV.", "doubts_on_the_structure": ["It counts as whole, but has 1 S–F bond stretched by over 18%, and so has gone part of the way to a reaction."], "substrate": {"about": "Its own lines are of a hole on one atom near the clean slab's middle, which is only 5 Å under its outermost atoms, moved by their initial-state shifts to the mean of that element's atoms there.", "binding_energy_eV": {"Hf 4f7/2": {"r²SCAN": 21.33, "HSE06": 21.31, "PBEsol": 20.97}, "O 1s": {"r²SCAN": 535.2, "HSE06": 535.2, "PBEsol": 535.35}}, "standard_deviation_of_those_atoms'_levels_in_r²SCAN_eV": {"Hf": 0.05, "O": 0.21}, "electronic_permittivity_in_the_slab's_middle_in_r²SCAN": 4.5, "change_of_the_vacuum_level_from_the_clean_face's_in_r²SCAN_eV": 0.0}, "lines": [{"line": "S 2p3/2", "atom": "S1", "which_is": "S in SF4, bonded to 3 F, and to O of the surface", "atoms_like_it_with_itself": 1, "bond_lengths_ang": {"F": [1.55, 1.6, 1.6], "surface O": [2.04]}, "height_over_the_clean_face's_outermost_heavy_atom_ang": 1.5, "doubt": "Its energy was slow to settle, probably as electrons drifted into a level that the hole pulls down. So every functional's value may include some or all of that transfer, and a measured line may be split, or lie higher. The functionals differ by over 1 eV, which is far more than usual.", "binding_energy_eV": {"r²SCAN": 175.21, "HSE06": 175.81, "PBEsol": 174.8}, "shifts": [{"from": "free SF4's S bonded to 4 F", "eV": {"r²SCAN": -2.2, "HSE06": -1.95, "PBEsol": -2.25}, "initial-state_part_in_r²SCAN_eV": -0.1, "final-state_part_in_r²SCAN_eV": -2.1}], "in_r²SCAN": {"bader_charge_without_and_with_the_hole_e": [2.54, 2.07], "species'_gain_of_bader_electrons_with_the_hole": 0.48, "correction_for_the_hole's_images_already_included_eV": 2.66}}, {"line": "F 1s", "atom": "F2", "which_is": "F in SF4, bonded to Hf of the surface", "atoms_like_it_with_itself": 1, "bond_lengths_ang": {"surface Hf": [2.09]}, "height_over_the_clean_face's_outermost_heavy_atom_ang": 0.3, "binding_energy_eV": {"r²SCAN": 689.44, "HSE06": 689.35, "PBEsol": 689.46}, "shifts": [{"from": "free SF4's F bonded to S (the one at 692.80 eV in r²SCAN, 1.66 Å from its heavy neighbour)", "eV": {"r²SCAN": -3.36, "HSE06": -3.39, "PBEsol": -3.35}, "initial-state_part_in_r²SCAN_eV": -1.4, "final-state_part_in_r²SCAN_eV": -1.96}], "in_r²SCAN": {"bader_charge_without_and_with_the_hole_e": [-0.7, -0.01], "species'_gain_of_bader_electrons_with_the_hole": 0.21, "correction_for_the_hole's_images_already_included_eV": 2.57}}, {"line": "F 1s", "atom": "F3", "which_is": "F in SF4, bonded to S", "atoms_like_it_with_itself": 1, "bond_lengths_ang": {"S": [1.6]}, "height_over_the_clean_face's_outermost_heavy_atom_ang": 2.6, "binding_energy_eV": {"r²SCAN": 692.43, "HSE06": 692.47, "PBEsol": 692.31}, "shifts": [{"from": "free SF4's F bonded to S (the one at 695.08 eV in r²SCAN, 1.56 Å from its heavy neighbour)", "eV": {"r²SCAN": -2.65, "HSE06": -2.63, "PBEsol": -2.65}, "initial-state_part_in_r²SCAN_eV": -0.98, "final-state_part_in_r²SCAN_eV": -1.67}], "in_r²SCAN": {"bader_charge_without_and_with_the_hole_e": [-0.66, 0.05], "species'_gain_of_bader_electrons_with_the_hole": 0.28, "correction_for_the_hole's_images_already_included_eV": 2.86}}, {"line": "F 1s", "atom": "F4", "which_is": "F in SF4, bonded to S", "atoms_like_it_with_itself": 2, "bond_lengths_ang": {"S": [1.6]}, "height_over_the_clean_face's_outermost_heavy_atom_ang": 2.4, "binding_energy_eV": {"r²SCAN": 692.92, "HSE06": 693.01, "PBEsol": 692.77}, "shifts": [{"from": "free SF4's F bonded to S (the mean of 2 such atoms, at 693.94 eV in r²SCAN, which lie from 692.80 to 695.08)", "eV": {"HSE06": -0.92, "PBEsol": -1.11}, "initial-state_part_in_r²SCAN_eV": 0.46, "final-state_part_in_r²SCAN_eV": -1.48}], "in_r²SCAN": {"bader_charge_without_and_with_the_hole_e": [-0.67, 0.04], "species'_gain_of_bader_electrons_with_the_hole": 0.22, "range_of_the_like_atoms'_initial-state_shifts_from_this_one_eV": [0.0, 0.45], "correction_for_the_hole's_images_already_included_eV": 2.84}}, {"line": "Hf 4f7/2", "atom": "Hf5", "which_is": "surface Hf bonded to 6 O, and to F of the species", "atoms_like_it_with_itself": 1, "bond_lengths_ang": {"O": [2.1, 2.13, 2.15, 2.16, 2.17, 2.26], "species F": [2.09]}, "height_over_the_clean_face's_outermost_heavy_atom_ang": -1.8, "binding_energy_eV": {"r²SCAN": 21.51, "HSE06": 21.5, "PBEsol": 21.14}, "shifts": [{"from": "the substrate's own line", "eV": {"r²SCAN": 0.18, "HSE06": 0.19, "PBEsol": 0.17}, "initial-state_part_in_r²SCAN_eV": 0.06, "final-state_part_in_r²SCAN_eV": 0.12}], "in_r²SCAN": {"bader_charge_without_and_with_the_hole_e": [2.7, 2.85], "correction_for_the_hole's_images_already_included_eV": 2.29}}, {"line": "O 1s", "atom": "O6", "which_is": "surface O bonded to H and Hf, and to S of the species", "atoms_like_it_with_itself": 1, "bond_lengths_ang": {"H": [0.97], "Hf": [2.18], "species S": [2.04]}, "hydrogen_bonds": ["accepted from O, 2.07 Å from the H"], "height_over_the_clean_face's_outermost_heavy_atom_ang": 0.1, "binding_energy_eV": {"r²SCAN": 537.22, "HSE06": 537.2, "PBEsol": 537.23}, "shifts": [{"from": "the substrate's own line", "eV": {"r²SCAN": 2.02, "HSE06": 2.0, "PBEsol": 1.88}, "initial-state_part_in_r²SCAN_eV": 1.26, "final-state_part_in_r²SCAN_eV": 0.76}], "in_r²SCAN": {"bader_charge_without_and_with_the_hole_e": [-1.2, -0.78], "correction_for_the_hole's_images_already_included_eV": 2.57}}], "agreement_of_the_functionals": {"shifts_whose_sign_they_agree_on": 6, "shifts_whose_sign_they_disagree_on": 0, "their_mean_span": "0.12 eV, or 6% of the shifts' mean size"}, "clean_face's_top_atoms'_binding_energies_in_r²SCAN_eV": ["O bonded to H and Hf, 0.0 Å deep: 535.96", "Hf bonded to 7 O, 1.9 Å deep: 21.28", "Hf bonded to 7 O, 2.2 Å deep: 21.59", "O bonded to H and 2 Hf, 0.6 Å deep: 536.22", "O bonded to 3 Hf, 1.3 Å deep: 534.75", "O bonded to 3 Hf, 1.2 Å deep: 535.15", "Hf bonded to 6 O, 1.9 Å deep: 21.52", "O bonded to 4 Hf, 2.8 Å deep: 535.51", "O bonded to 3 Hf, 2.0 Å deep: 534.75", "O bonded to 3 Hf, 1.7 Å deep: 535.11", "O bonded to 3 Hf, 3.2 Å deep: 535.19"], "structure": {"about": "In Å, with z along the outward normal. The atoms with lines are numbered, and the rest of the species and the slab's nearest atoms follow.", "cell_ang": [[11.87, 0.0, 0.0], [-4.945, 11.033, 0.0], [0.0, 0.0, 24.0]], "atoms": ["S1 0.00 0.00 0.00", "F2 -1.06 1.41 -1.15", "F3 -1.07 0.30 1.16", "F4 0.84 -0.94 0.98", "Hf5 -1.41 1.38 -3.21", "O6 1.51 -0.31 -1.34", "F 0.81 1.27 0.38", "H 2.38 -0.30 -0.91", "H 0.70 -2.18 -1.66", "O -1.34 1.11 -5.28", "O 0.65 1.94 -3.28", "O -2.66 -0.27 -2.63", "O -1.83 3.46 -2.84", "O -0.25 -0.45 -3.30", "Hf 1.71 0.12 -3.47", "O -3.46 1.80 -4.05", "O 3.73 -0.26 -2.75", "H -3.35 3.05 -0.93", "O 0.13 -2.86 -2.06", "O 2.14 -1.86 -4.10", "Hf -4.42 -0.17 -3.67", "Hf -3.09 1.93 -6.15", "Hf -1.55 -2.06 -3.15", "Hf -3.89 3.77 -3.38", "O -4.14 3.14 -1.46"]}, "run_times": ["the ground state of a slab in VASP, in PBEsol and then r²SCAN and then HSE06, with its answer to a field (131 atoms): 3,390 s on 16 vCPUs (AMD EPYC).", "a core hole of a slab in VASP, in PBEsol and then r²SCAN and then HSE06, 6 runs (131 atoms): 2,106 to 2,573 s each on 16 vCPUs (AMD EPYC, Intel Xeon)."]}